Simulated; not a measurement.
{"formula": "SrCaRu", "space_group": "C2/m", "property": "electric field gradients and quadrupole couplings", "method": {"name": "r²SCAN+rVV10", "program": "dft", "known_error": "In our tests on 74 crystals, 83 quadrupole couplings of various elements lay typically 10% from the measured ones, and within 25% four times in five, though small ones can be far off."}, "notes": ["The gradients are for atoms at rest. Vzz is the tensor's principal value of largest size. A coupling is the size of eQVzz/h, for the isotope's tabulated quadrupole moment Q (Stone, IAEA, INDC(NDS)-0833, 2021)."], "caution": "Some of these results are doubtful; see the notes after them.", "values": {"sites": {"Sr": {"Vzz_1e21_V_per_m2": -4.48, "asymmetry": 0.74, "isotope": "87Sr", "quadrupole_coupling_size_MHz": 33.0, "highest_NQR_line_MHz": 5.25}, "Ca": {"Vzz_1e21_V_per_m2": 2.82, "asymmetry": 0.64, "Vzz_axis": "at 83° to its shortest bond (to Ru)", "isotope": "43Ca", "quadrupole_coupling_size_MHz": 2.78, "highest_NQR_line_MHz": 0.571}, "Ru": {"Vzz_1e21_V_per_m2": 9.2, "asymmetry": 0.24, "isotope": "101Ru", "quadrupole_coupling_size_MHz": 102, "highest_NQR_line_MHz": 30.4}}}, "structure": {"cell": {"a": 15.949, "b": 4.244, "c": 6.131, "beta": 103.46}, "sites": [["Sr", "4i", 0.1551, 0, 0.3318], ["Ca", "4i", 0.4108, 0, 0.1963], ["Ru", "4i", 0.2386, 0, 0.9174]], "relaxed_in": "r²SCAN+rVV10", "starting_structure": "a calculated one from the Alexandria database"}, "ground_state": {"method": "r²SCAN+rVV10", "program": "dft", "energy_above_hull_meV_per_atom": 107, "magnetic_order": "none"}, "notes_on_the_results": {"notes": ["At Sr and Ru, a coarser mesh of k-points may change the gradient by up to a quarter, or by 0.04 × 10²¹ V/m² where it is small."]}, "run_times": {"this_property": ["r²SCAN+rVV10 single point with electric field gradients, 2 runs (6 atoms): 20 s (1,024 k-points) and 25 s (2,112 k-points) on 16 vCPUs (AMD EPYC)."]}}